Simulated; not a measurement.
{"formula": "C8H10N16O5", "space_group": "C2/c", "property": "effective masses", "method": {"name": "r²SCAN+rVV10 without spin–orbit coupling or phonons, as the bare bands' conductivity masses, averaged over each edge's carriers at 300 K", "program": "The DFT code and BoltzTraP2 26.3.1"}, "notes": ["A carrier's mass is the harmonic mean over directions.", "The distance to the next band is the least at one k-point, among the states within 0.1 eV of the edge.", "Values are capped at 50 mₑ. A heavier mass is only rough, and the interpolation's noise can make it far too light.", "Coordinates of k are in the reciprocal axes of the conventional cell.", "The remaining notes are on the crystal's structure and ground state.", "In a crystal of molecules, the gap in r²SCAN+rVV10 was typically 35 to 45% narrower than by G₀W₀ in our tests."], "caution": "Some of these results are doubtful; see the notes after them.", "structure": {"cell": {"a": 11.917, "b": 4.668, "c": 25.43, "beta": 94.68}, "sites": [["C", "8f", 0.1244, 0.2395, 0.3971], ["C", "8f", 0.1631, 0.2078, 0.3463], ["C", "8f", 0.1655, 0.0519, 0.4401], ["C", "8f", 0.2435, 0.0173, 0.8426], ["H", "8f", 0.0414, 0.0712, 0.7278], ["H", "8f", 0.0754, 0.2172, 0.4979], ["H", "8f", 0.0784, 0.5192, 0.3024], ["H", "8f", 0.1673, 0.0711, 0.0159], ["H", "8f", 0.1764, 0.3273, 0.27], ["O", "4e", 0, 0.8042, 0.25], ["O", "8f", 0.0066, 0.4829, 0.4486], ["O", "8f", 0.0188, 0.3736, 0.8685], ["N", "8f", 0.0463, 0.4597, 0.4054], ["N", "8f", 0.1316, 0.0678, 0.4885], ["N", "8f", 0.1348, 0.3558, 0.3032], ["N", "8f", 0.1389, 0.1674, 0.1775], ["N", "8f", 0.1506, 0.1273, 0.1272], ["N", "8f", 0.2026, 0.3826, 0.1974], ["N", "8f", 0.2246, 0.3262, 0.1144], ["N", "8f", 0.2419, 0.1547, 0.9341]], "relaxed_in": "r²SCAN+rVV10", "starting_structure": "a measured one from the Crystallography Open Database"}, "values": {"electron_mass_mₑ": 6.9, "electron_masses_by_direction_mₑ": {"along b": 3.1, "along a": 9.5, "normal to the ab plane": "over 50"}, "electron_density_of_states_mass_mₑ": 7.1, "effective_density_of_conduction_states_at_300_K_per_cm3": 4.7e+20, "conduction_bottom_at": "zone-boundary point k = (0.5, 0.5, −0.5)", "distance_to_the_next_conduction_band_eV": 0.0, "hole_mass_mₑ": 12, "hole_masses_by_direction_mₑ": {"along a": 5.1, "along b": 19, "normal to the ab plane": "over 50"}, "hole_density_of_states_mass_mₑ": 12, "effective_density_of_valence_states_at_300_K_per_cm3": 1.1e+21, "valence_top_at": "Γ", "distance_to_the_next_valence_band_eV": 0.0}, "ground_state": {"method": "r²SCAN+rVV10", "program": "dft", "energy_above_hull_meV_per_atom": 391, "magnetic_order": "none"}, "notes_on_the_results": {"notes": ["Electrons, whose edge lies at the zone-boundary point k = (0.5, 0.5, −0.5): 3.06 mₑ along b, 9.50 along a and over 280 normal to the ab plane, with a harmonic mean of 6.89. Their density-of-states mass, with all bands and valleys, is 7.09 mₑ. At the edge's own wavevector, the next band lies 0.03 eV higher. Among the states within 0.1 eV of the edge, that vertical distance falls to zero.", "Holes, whose edge lies at Γ: 5.11 mₑ along a, 19.3 along b and over 2700 normal to the ab plane, with a harmonic mean of 12.1. Their density-of-states mass, with all bands and valleys, is 12.4 mₑ. Two bands meet at the edge, to within 5 meV.", "HSE06 puts the conduction bottom at zone-boundary point k = (0.5, 0.5, 0), so the electrons' masses may differ from these.", "HSE06 puts the valence top near k = (0.2, 0.2, 0), so the holes' masses may differ from these."], "on_the_method": {"known_error": "We have no test on crystals of molecules or on bands as narrow as its electrons' and holes', whose masses depend strongly on the functional, and whose real carriers often hop as small polarons."}}, "run_times": {"this_property": ["r²SCAN+rVV10 single point with band energies, 6 runs (78 atoms, 25 k-points): from 13 s (bands at 7 k-points) to 2.5 min (bands at 320 k-points) on 16 vCPUs (Intel Xeon), summing to 7.0 min.", "BoltzTraP2, band interpolation and Boltzmann transport (78 atoms, 8 bands, 183 irreducible k-points): 3 s on 4 vCPUs (Intel Xeon).", "Together these used 1.9 vCPU-hours."]}}